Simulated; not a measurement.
{"formula": "V2OF5", "space_group": "P1", "property": "magnetic ordering temperature, exchange couplings and magnons", "method": {"name": "r²SCAN+U (U = 1 eV on V) fit to collinear orders' energies, with a classical Monte Carlo", "program": "The DFT code and UppASD 6.0.2", "known_error": "On oxides and fluorides with a U it was mostly too low, and came within a quarter of the measured ordering temperature for 7 of 9 in our first test but only 1 of 11 in a second, where it gave 0.1 to 2 times the measured one, and it was far too high for a ferromagnetic iodide."}, "notes": ["The couplings are from the energies of collinear orders, with the relaxed crystal held. 28 runs were made, in cells of up to 48 atoms. The k-meshes have 16 to 36 points.", "The Curie–Weiss temperature is much rougher than an ordering temperature, and can have the wrong sign where couplings compete.", "A coupling's neighbours are the number of such pairs that an atom of its first site has, on average.", "With a U the couplings and magnons may still be too strong. Classical spins order too low, which can hide that in the temperature.", "An element's sites are numbered as they come in the structure.", "The remaining notes are on the crystal's structure and ground state.", "In our tests on five chlorides and bromides, the gap in r²SCAN with a U was up to 1.5 eV too narrow. We have tested no fluoride, whose gap may be several eV too narrow.", "r²SCAN+U can choose the wrong magnetic order, or give one to a crystal that really has none."], "caution": "Some of these results are doubtful; see the notes after them.", "values": {"curie_temperature_K": 35, "mean_field_temperature_K": 217, "curie_weiss_temperature_K": 173, "model_keeps_the_order": true, "magnon_bandwidth_meV": 169, "mean_spins_with_what_they_induce_μB": {"V1": 1.0, "V2": 1.0, "V3": 2.0, "V4": 2.0, "V5": 2.0, "V6": 1.0}, "chief_couplings": [{"pair": "V2–V5", "distance_Å": 3.49, "neighbours": 1, "J_meV": 50.4}, {"pair": "V2–V5", "distance_Å": 3.65, "neighbours": 1, "J_meV": 1.1}, {"pair": "V2–V5", "distance_Å": 3.73, "neighbours": 1, "J_meV": 1.6}, {"pair": "V2–V5", "distance_Å": 3.84, "neighbours": 1, "J_meV": 1.9}, {"pair": "V3–V6", "distance_Å": 3.51, "neighbours": 1, "J_meV": 49.4}, {"pair": "V3–V6", "distance_Å": 3.66, "neighbours": 1, "J_meV": 2.2}, {"pair": "V3–V6", "distance_Å": 3.72, "neighbours": 1, "J_meV": 1.6}, {"pair": "V3–V6", "distance_Å": 3.83, "neighbours": 1, "J_meV": 1.7}, {"pair": "V1–V4", "distance_Å": 3.52, "neighbours": 1, "J_meV": 46.3}, {"pair": "V1–V4", "distance_Å": 3.64, "neighbours": 1, "J_meV": 1.7}, {"pair": "V1–V4", "distance_Å": 3.7, "neighbours": 1, "J_meV": 2.9}, {"pair": "V1–V4", "distance_Å": 3.85, "neighbours": 1, "J_meV": 2.6}, {"pair": "V2–V3", "distance_Å": 3.69, "neighbours": 1, "J_meV": 1.1}, {"pair": "V1–V6", "distance_Å": 3.7, "neighbours": 1, "J_meV": 1.5}, {"pair": "V3–V4", "distance_Å": 3.71, "neighbours": 1, "J_meV": 1.3}]}, "structure": {"cell": {"a": 5.105, "b": 5.292, "c": 11.549, "alpha": 99.9, "beta": 102.48, "gamma": 90.26}, "sites": [["V", "1a", 0, 0, 0], ["V", "1a", 0.1305, 0.1648, 0.3324], ["V", "1a", 0.3171, 0.3588, 0.6627], ["V", "1a", 0.479, 0.525, 0.9968], ["V", "1a", 0.649, 0.6924, 0.3313], ["V", "1a", 0.8002, 0.8356, 0.6673], ["O", "1a", 0.1896, 0.7552, 0.0229], ["O", "1a", 0.6312, 0.5897, 0.6895], ["O", "1a", 0.9615, 0.9197, 0.3551], ["F", "1a", 0.005, 0.9521, 0.829], ["F", "1a", 0.1014, 0.644, 0.6275], ["F", "1a", 0.294, 0.4405, 0.8291], ["F", "1a", 0.302, 0.2437, 0.0335], ["F", "1a", 0.3235, 0.4644, 0.2995], ["F", "1a", 0.3374, 0.2698, 0.4962], ["F", "1a", 0.4297, 0.9737, 0.2911], ["F", "1a", 0.5306, 0.0785, 0.7004], ["F", "1a", 0.6237, 0.7873, 0.4957], ["F", "1a", 0.6585, 0.8101, 0.9601], ["F", "1a", 0.6661, 0.6056, 0.1631], ["F", "1a", 0.7725, 0.2988, 0.964], ["F", "1a", 0.8635, 0.411, 0.3683], ["F", "1a", 0.9555, 0.1186, 0.162], ["F", "1a", 0.9899, 0.1318, 0.6294]], "relaxed_in": "r²SCAN+U (U = 1 eV on V)", "starting_structure": "a calculated one from the Materials Project"}, "ground_state": {"method": "r²SCAN+U", "program": "dft", "energy_above_hull_meV_per_atom": 6, "magnetic_order": "ferromagnetic"}, "notes_on_the_results": {"notes": ["They are fitted to E = −Σ J e·e over pairs of unit vectors, so a positive J favours parallel spins. There are 18 couplings, out to 3.9 Å, which take in those of longer bonds. Of the couplings, 3 are too small to tell from none, and taken as none. The fit misses the energies by 0.33 meV per spin, where those energies span 56 meV per spin. With only 10 of the couplings it misses by 0.88, so the others may be standing in for something else, and the results are rough.", "All of one atom's couplings add up to: V1 +55.0, V2 +56.1, V3 +57.3, V4 +54.8, V5 +55.1, V6 +56.4 meV.", "In the model this order is stable against every small turn, so no spiral, canting or other order lies lower.", "In one direction its order has next to no stiffness, since its layers or chains are hardly coupled or since couplings cancel, and a lone layer or chain of such spins never quite orders. So the Monte Carlo's figure is only an estimate: the temperature at which the order spreads across the finite sample that was simulated, or across one of its layers. Whether and where the real crystal orders would depend on its anisotropy and on quantum fluctuations, which are left out.", "The magnons are from linear spin-wave theory without anisotropy, and some spins twist almost freely, at least in one direction, so no stiffness is given for the long waves.", "With the same couplings, quantum spins that all had one S would have mean-field and Curie–Weiss temperatures (S + 1)/S times as large as these classical ones. But the model's moments differ in size, and if the real spins do too, no such factor holds.", "The remaining notes are on the crystal's structure and ground state.", "The crystal lies 6 meV per atom above another structure of this formula, one from the Materials Project in space group P3_2."]}, "run_times": {"this_property": ["r²SCAN+U single point, 28 runs (spin-polarised): from 10 s (24 atoms, 36 k-points) to 82 s (48 atoms, 18 k-points) on 16 vCPUs, summing to 13 min.", "UppASD, classical Heisenberg Monte Carlo temperature scan with the model's ground state and spin waves (6 spins and 15 couplings per cell, supercells of some thousands of spins): 61 s on 16 vCPUs (AMD EPYC).", "Together these used 3.8 vCPU-hours."]}}